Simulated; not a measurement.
{"formula": "C16H15NO5S", "space_group": "P-1", "property": "band gap", "method": {"name": "HSE06, without phonons or spin–orbit coupling, but for the values that name the coupling", "program": "dft", "known_error": ""}, "notes": ["HSE06's band edges were sought on its k-mesh, at points where the ground state's bands lie at or near their edges, and where its own levels pointed to a narrower gap. So a place that symmetry doesn't fix is usually taken from those bands, and is only rough.", "Coordinates of k are in the reciprocal axes of the conventional cell."], "structure": {"cell": {"a": 8.552, "b": 8.817, "c": 11.153, "alpha": 77.77, "beta": 87.45, "gamma": 63.59}, "sites": [["C", "2i", 0.0309, 0.0577, 0.282], ["C", "2i", 0.0578, 0.1944, 0.3009], ["C", "2i", 0.1116, 0.896, 0.3629], ["C", "2i", 0.1605, 0.1752, 0.4017], ["C", "2i", 0.2244, 0.8711, 0.4618], ["C", "2i", 0.2421, 0.0157, 0.4824], ["C", "2i", 0.2377, 0.3744, 0.9974], ["C", "2i", 0.2741, 0.6809, 0.1501], ["C", "2i", 0.2813, 0.8196, 0.067], ["C", "2i", 0.3326, 0.0021, 0.598], ["C", "2i", 0.336, 0.6955, 0.5313], ["C", "2i", 0.4077, 0.3562, 0.9451], ["C", "2i", 0.4316, 0.146, 0.7076], ["C", "2i", 0.4192, 0.493, 0.8617], ["C", "2i", 0.4228, 0.524, 0.1858], ["C", "2i", 0.4403, 0.7993, 0.0195], ["H", "2i", -0.0065, 0.3205, 0.2399], ["H", "2i", 0.0566, 0.925, 0.7924], ["H", "2i", 0.1446, 0.6494, 0.4179], ["H", "2i", 0.1715, 0.2861, 0.4191], ["H", "2i", 0.1385, 0.5092, 0.9772], ["H", "2i", 0.1886, 0.2984, 0.9591], ["H", "2i", 0.1644, 0.9397, 0.0377], ["H", "2i", 0.253, 0.3278, 0.097], ["H", "2i", 0.3044, 0.6165, 0.8352], ["H", "2i", 0.3385, 0.1461, 0.7775], ["H", "2i", 0.4146, 0.4148, 0.2468], ["H", "2i", 0.459, 0.6776, 0.572], ["H", "2i", 0.4409, 0.2677, 0.6884], ["H", "2i", 0.4456, 0.9048, 0.9516], ["H", "2i", 0.4412, 0.9643, 0.2635], ["O", "2i", 0.0643, 0.1498, 0.8626], ["O", "2i", 0.0721, 0.5414, 0.2486], ["O", "2i", 0.3054, 0.5705, 0.539], ["O", "2i", 0.3654, 0.8862, 0.6887], ["O", "2i", 0.3675, 0.1367, 0.5931], ["N", "2i", 0.081, 0.7574, 0.349], ["S", "2i", 0.0758, 0.7061, 0.2149]], "relaxed_in": "r²SCAN+rVV10", "starting_structure": "a measured one from the Crystallography Open Database"}, "values": {"band_gap_eV": 3.66, "gap_type": "direct", "valence_top_at": "near k = (0.61, 0.24, −0.26)", "conduction_bottom_at": "near k = (0.61, 0.24, −0.26)", "least_direct_gap_eV": 3.66, "band_gap_with_spin_orbit_eV": 3.66}, "ground_state": {"method": "r²SCAN+rVV10", "program": "dft", "energy_above_hull_meV_per_atom": 237, "band_gap_eV": 2.83, "magnetic_order": "none"}, "notes_on_the_results": {"notes": ["The valence bands are as high at the zone-boundary point k = (0.5, 0.5, 0.5), to within 0.01 eV.", "The conduction bands are as low at the zone-boundary point k = (0, 0.5, 0), to within 0.01 eV.", "Spin–orbit coupling doesn't change the gap in r²SCAN on this structure, and so is taken not to change HSE06's.", "The remaining notes are on the crystal's structure and ground state.", "Its volume ends 7% smaller than in the measured structure from which it began. The calculation leaves out thermal and zero-point expansion."]}, "run_times": {"this_property": ["HSE06 single point with band energies (76 atoms, 12 k-points, bands at 8 k-points): 78 s on 32 vCPUs (Intel Xeon).", "r²SCAN single point, 2 runs (76 atoms): 14 s (18 k-points) and 32 s (60 k-points) on 16 vCPUs (Intel Xeon).", "r²SCAN single point with band energies, 3 runs (76 atoms, 18 k-points): from 25 s (bands at 15 k-points) to 79 s (bands at 96 k-points) on 16 vCPUs (Intel Xeon), summing to 2.3 min.", "r²SCAN+SOC single point with band energies (76 atoms, 18 k-points, with a search for the band edges over many further k-points): 44 s on 16 vCPUs (Intel Xeon).", "Together these used 1.7 vCPU-hours.", "Of these, the runs added for a study of the band edges with spin–orbit coupling (methods run: r²SCAN, r²SCAN+SOC) used 61 vCPU-minutes.", "A calculation may also rest on runs that weren't added for it."]}}